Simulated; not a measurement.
{"formula": "NaSb", "space_group": "P2_1/c", "property": "an insulator's quasiparticle gap, as photoemission measures it", "method": {"name": "G₀W₀, starting from the crystal as relaxed in r²SCAN+rVV10", "program": "dft", "settings": {"start": "r²SCAN"}, "as_run": ["G₀W₀ from r²SCAN, by the DFT code, on the structure that r²SCAN+rVV10 relaxed in the DFT code, with the screening's full dependence on frequency and without spin–orbit coupling or phonons."], "by_quantity": ["band gap, least direct gap: G₀W₀ from r²SCAN"], "in_general": "One step of many-body perturbation theory corrects a starting functional's band edges for screened exchange and correlation. Excitons, phonons and spin–orbit coupling, which usually lower absorption edges, are left out. Started from r²SCAN it averaged 0.1 eV above 24 simple solids' measured gaps, and started from HSE06 0.3, scattering by 0.2. From r²SCAN, shallow filled d levels left gaps too narrow, by 1.4 eV in CuCl and 0.5 in ZnO, probably partly because our basis is incomplete. The DFT code calculates the quasiparticle levels. Our own scripts extrapolate them in plane waves and k-points, interpolate the corrections onto the crystal's denser bands, and for heavy atoms may estimate spin–orbit coupling from its effect in r²SCAN."}, "notes": ["G₀W₀ from r²SCAN, by the DFT code, on the structure that r²SCAN+rVV10 relaxed in the DFT code, with the screening's full dependence on frequency and without spin–orbit coupling or phonons."], "caution": "Some of these results are doubtful; see the notes after them.", "values": {"band_gap_by_G₀W₀_from_r²SCAN_in_eV": 1.12, "least_direct_gap_by_G₀W₀_from_r²SCAN_in_eV": 1.31, "excess_of_the_least_direct_gap_over_the_band_gap_by_G₀W₀_from_r²SCAN_in_eV": 0.19}, "structure": {"cell": {"a": 6.731, "b": 6.299, "c": 12.37, "beta": 117.12}, "sites": [["Na", "4e", 0.23, 0.0999, 0.3263], ["Na", "4e", 0.233, 0.6625, 0.5404], ["Sb", "4e", 0.2911, 0.1617, 0.6036], ["Sb", "4e", 0.3049, 0.598, 0.2966]], "relaxed_in": "r²SCAN+rVV10", "starting_structure": "a measured one from the Crystallography Open Database"}, "notes_on_the_results": {"notes": ["Band gap by G₀W₀: 1.12 eV, indirect, from a point near k = (0.5, 0.4, 0) to a point near k = (0.26, 0, −0.06). The least direct gap is 1.31 eV, at a point near k = (0.25, 0, 0.04). Here k is in the reciprocal axes of the conventional cell.", "In r²SCAN without rVV10, G₀W₀'s two edge states lie 0.71 eV apart. With bare exact exchange in place of r²SCAN's exchange and correlation they would lie 5.1 eV apart, so screening takes back 3.9 eV. The quasiparticles' weights Z are 0.73 at the top and 0.75 at the bottom.", "Convergence: 16 k-points, with the screening and the empty bands cut off at 100 eV, give an unconverged 1.08 eV. Extrapolating the mesh, from 4 and 16 points, changes that by +0.01 eV. Extrapolating the basis, by runs with harder PAW files and cutoffs of up to 260 eV on a coarser mesh, and by a remainder that is fitted to higher cutoffs in small cells, changes it by +0.03 eV. An edge lies between the mesh's points, where the correction is interpolated. The numerical error is about ±0.06 eV, mostly from the basis.", "Spin–orbit coupling changes r²SCAN's gap by under 0.02 eV."], "on_the_method": {"caveats": ["An edge lies between the mesh's points, where the correction is interpolated. The numerical error is about ±0.06 eV, mostly from the basis."], "uncertainty_of_the_calculation": {"band gap": "0.06 eV"}}}, "run_times": {"this_calculation": ["G₀W₀@r²SCAN quasiparticle energies with their ground state, 3 runs (16 atoms): from 51 s (2 k-points, 1,156 bands, 100 eV screening cutoff) to 89 s (2 k-points, 1,260 bands, 105 eV screening cutoff) on 4 vCPUs (Intel Xeon), summing to 3.6 min.", "G₀W₀@r²SCAN quasiparticle energies with their ground state, 2 runs (16 atoms): 28 s (2 k-points, 2,367 bands, 165 eV screening cutoff) and 43 s (16 k-points, 1,156 bands, 100 eV screening cutoff) on 16 vCPUs (AMD EPYC).", "G₀W₀@r²SCAN quasiparticle energies with their ground state (16 atoms, 2 k-points, 4,564 bands, 260 eV screening cutoff): 3.0 min on 60 vCPUs (AMD EPYC).", "r²SCAN+rVV10 single point with band energies, 2 runs (16 atoms, 48 k-points): 12 s (bands at 5 k-points) and 20 s (bands at 3 k-points) on 4 vCPUs.", "r²SCAN single point, 2 runs (16 atoms): 22 s (24 k-points) and 28 s (90 k-points) on 4 vCPUs.", "r²SCAN single point with band energies, 5 runs (16 atoms, 48 k-points): from 12 s (bands at 10 k-points) to 1.9 min (bands at 65 k-points) on 4 vCPUs, summing to 4.6 min.", "r²SCAN+SOC single point with band energies (16 atoms, 36 k-points, with a search for the band edges over many further k-points): 3 s on one H100 GPU.", "Together these used 4.0 vCPU-hours and 3 s of an H100."]}}